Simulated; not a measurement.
{"material": "amorphous SiO₂/largely crystalline HfO₂ with an oxide layer of 75% Ti and 25% Ho", "family": "dipole layers between amorphous silica and largely crystalline hafnia", "design": {"dopant": "Ho", "codopant": "Ti", "share": 75}, "added_cations_1e14_per_cm2": {"Ho": 1.81, "Ti": 5.44}, "method": "Learned potentials made this structure. NEP89 quenched the two films, and PET-MAD relaxed them, and then, with every mass set to 25 u, melted the middle of the stack at 5000 K, held it at 3200 K for 4.5 ps, cooled it to 1400 K in 9 ps and then to 100 K, and relaxed it. r²SCAN in our DFT code at 500 eV (PAW, Γ point, dipole correction) then relaxed it for up to 12 steps, towards 0.12 eV/Å. Atoms tagged 0 stayed where the potentials put them, and those tagged 2 moved as one body. The undoped stacks' and crystalline oxides' values were calculated beforehand in our DFT code, with the same PAW files. A threshold shift is the vacuum step of a blank, which is the same stack with a layer of HfO₂, less this stack's. The learned potential is poor for open 4f shells, so it melted Y in place of Ho, and only the DFT relaxation tells the two apart. There Ho is trivalent, with its 4f electrons held in the core, so their levels are left out of the gap.", "check_against_measurements": "This method missed its check: for six elements, differences between mean shifts were 0.32 V off, where 0.25 was allowed and predicting no change gives 0.44. That supports a large change's direction, and not its size. The other quantities are unchecked. No measured shift was compared for Ho. Measured with Ti alone, in other stacks: about +0.25 V for 1 nm of its oxide (Maeng et al., Applied Physics Letters 96, 082905, 2010).", "limits": "There is no silicon channel, gate metal or fixed charge, and the layer was put at the interface by hand. The potentials have no explicit long-range electrostatics. PET-MAD's energies favour large dipoles more than r²SCAN's do, so it probably exaggerates differences between layers. The slab's free faces can set its gap. The melt's height is fixed by an assumed volume for each oxide, which the added thickness mostly repeats.", "note": "This is one small glass. Its step scatters from glass to glass by 0.6 to 1.2 V, depending on the layer, so only the mean of many is a prediction. A state's shares are as our DFT code divides it among the atoms, and another division would give other shares.", "caution": "Some of these results are doubtful; see the notes after them.", "zero_of_the_shifts": "The blank only adds HfO₂ to HfO₂, which should shift nothing, yet its vacuum step lies 0.26 ± 0.05 V from that of the stack with no layer, for an unknown cause. So the zero of these shifts is unsure by about that much, and those from the blank were mostly more negative than the measured ones. This layer's mean shift is negative from the blank and positive from the stack with no layer, so the calculation doesn't show which way it moves a threshold.", "threshold_shift_of_all_cells_V": {"mean": -0.212, "standard_error": 0.063, "cells": 127, "mean_from_the_stack_with_no_layer": 0.057}, "r2SCAN": {"vacuum_step_hafnia_less_silica_eV": -1.974, "slab_gap_eV": 3.222, "highest_filled_state_shares": {"O": 0.95, "Si": 0.0, "Hf": 0.05, "Ti": 0.0, "Ho": 0.0}, "lowest_empty_state_shares": {"O": 0.19, "Si": 0.0, "Hf": 0.05, "Ti": 0.75, "Ho": 0.0}, "threshold_shift_V": 0.635, "largest_force_left_eV_per_angstrom": 0.072, "dopants": {"Ho": {"effective_coordination_number": 5.9, "oxygen_bond_angstrom": 2.283, "share_of_its_oxygens_on_Si": 0.17, "share_of_its_oxygens_on_Hf": 0.92}, "Ti": {"effective_coordination_number": 4.56, "oxygen_bond_angstrom": 1.876, "share_of_its_oxygens_on_Si": 0.3, "share_of_its_oxygens_on_Hf": 0.61}}, "Si_O_Si_bridges": 41, "oxygens_on_one_Si": 14, "O_O_bonds": 0}, "structure_from_the_learned_potentials": {"cell_angstrom": [10.5, 10.5, 29.0], "elements": "O Si O O O O Si O O O Si O O O Si O O Si O Si O Si O O O Si O Si Si O Si Si O O O O Si O O O O O Si O O O O O Si Si Si Si O O O O O O O O Si O O Si Si Si O O Si O Si O Hf O O O Hf Hf Hf O O O Hf Hf O O O Hf Hf O O Hf O O O O Hf O O Hf Hf Hf O O O O O O Hf O Hf O O O O O Hf O Hf Hf O Hf O Hf O O O O O O Hf O Hf O O O O O Hf Hf O O O O Ti Ho Ho O O O Ti Ti O O Ti O O O O O O Ti O O Ti O O", "tags": "10101111011001011011101010001011110111000010000100101010010000010110110022222221112212211212111112211222112221112121212121212121221122121211121111111111111111111111111", "positions_angstrom": [[6.859, 3.128, 13.792], [9.276, 6.598, 8.875], [1.491, 9.825, 10.594], [2.996, 5.014, 5.158], [7.735, 0.919, 11.243], [9.959, 10.414, 12.152], [3.988, 0.977, 16.254], [7.711, 0.022, 13.644], [1.563, 6.036, 6.889], [8.839, 6.46, 10.474], [2.9, 1.86, 10.457], [9.256, 2.443, 7.442], [2.486, 1.594, 8.882], [7.818, 8.764, 11.634], [8.118, 1.306, 7.331], [8.608, 3.242, 10.027], [3.567, 3.312, 10.517], [5.619, 5.34, 8.429], [3.543, 8.425, 11.36], [3.134, 9.728, 10.522], [6.123, 2.789, 10.622], [3.418, 9.474, 7.412], [3.813, 0.628, 11.03], [8.483, 7.932, 8.356], [3.947, 7.897, 15.511], [4.455, 5.193, 5.861], [5.246, 6.572, 5.498], [1.819, 4.564, 6.225], [8.314, 10.244, 12.167], [4.248, 5.209, 7.519], [2.609, 7.55, 12.37], [10.249, 3.06, 10.082], [0.647, 3.376, 15.599], [0.164, 3.984, 11.325], [0.328, 7.123, 8.821], [4.903, 4.279, 12.442], [0.555, 0.534, 11.126], [1.457, 6.735, 11.622], [0.644, 3.569, 8.73], [4.739, 2.2, 7.575], [10.146, 8.079, 6.447], [4.772, 8.794, 6.836], [1.694, 4.548, 15.173], [6.522, 4.073, 7.91], [7.016, 1.912, 6.297], [3.622, 9.763, 9.015], [6.17, 6.789, 7.957], [10.251, 1.408, 10.023], [5.922, 2.996, 6.819], [5.887, 7.631, 6.583], [7.484, 2.066, 10.151], [8.675, 8.676, 6.931], [5.734, 2.881, 16.787], [8.685, 10.321, 6.98], [1.636, 1.728, 11.51], [0.257, 4.085, 6.122], [2.465, 3.141, 6.746], [5.247, 0.936, 15.199], [2.119, 8.528, 7.265], [7.323, 1.287, 8.746], [10.026, 3.853, 7.576], [3.101, 0.407, 6.679], [5.366, 3.873, 5.559], [5.022, 3.903, 10.888], [0.922, 7.451, 7.328], [8.199, 7.194, 11.862], [7.154, 6.089, 12.466], [9.201, 5.213, 7.976], [4.168, 5.098, 13.588], [5.33, 5.229, 10.001], [3.167, 1.871, 7.427], [7.318, 8.254, 6.093], [10.102, 2.427, 22.312], [8.747, 9.431, 23.773], [3.496, 5.926, 23.783], [8.746, 5.926, 23.774], [10.115, 5.926, 22.306], [7.445, 4.174, 23.412], [10.114, 9.428, 22.304], [9.936, 5.959, 20.145], [7.621, 4.377, 15.969], [2.178, 7.789, 17.92], [2.2, 7.676, 23.413], [7.452, 7.677, 23.404], [1.886, 2.187, 19.686], [8.688, 0.691, 21.823], [6.297, 2.429, 23.841], [5.71, 7.312, 16.173], [8.694, 7.648, 19.755], [3.438, 4.169, 21.832], [7.208, 1.029, 18.466], [2.192, 0.679, 23.42], [10.007, 5.879, 16.491], [4.071, 4.26, 18.475], [7.51, 9.297, 19.709], [0.645, 8.869, 16.108], [4.287, 4.158, 16.495], [1.044, 2.427, 23.842], [5.967, 4.174, 22.028], [0.07, 5.618, 12.452], [2.764, 3.952, 19.901], [4.862, 5.927, 22.31], [0.719, 4.174, 22.03], [6.307, 5.932, 23.832], [7.37, 6.807, 15.073], [7.109, 3.698, 19.104], [3.451, 7.679, 21.828], [5.966, 0.681, 22.028], [4.85, 2.428, 22.319], [4.87, 6.066, 20.21], [3.311, 0.708, 19.63], [3.192, 2.394, 16.52], [6.308, 9.425, 23.834], [2.226, 9.36, 19.923], [5.977, 7.678, 22.016], [9.62, 2.374, 20.17], [7.445, 0.68, 23.411], [7.479, 6.195, 19.2], [4.862, 9.428, 22.312], [0.855, 9.4, 18.365], [3.488, 2.43, 23.801], [3.472, 7.744, 19.588], [8.689, 4.168, 21.824], [9.076, 4.179, 19.54], [1.055, 5.93, 23.837], [10.014, 9.4, 20.165], [3.496, 9.43, 23.784], [4.369, 2.394, 20.254], [0.718, 0.681, 22.029], [3.437, 0.69, 21.833], [6.021, 9.67, 18.394], [3.131, 4.101, 14.443], [2.194, 4.174, 23.419], [8.739, 2.429, 23.792], [2.283, 5.234, 16.548], [0.729, 7.678, 22.02], [4.921, 7.99, 18.102], [8.702, 7.679, 21.819], [8.768, 0.53, 19.674], [0.984, 6.142, 18.072], [9.205, 3.333, 17.613], [1.054, 9.424, 23.835], [9.436, 7.213, 12.911], [9.956, 0.441, 18.083], [6.877, 1.471, 14.51], [0.835, 2.194, 17.645], [9.078, 7.913, 15.928], [1.089, 5.57, 14.129], [8.026, 1.652, 15.884], [4.761, 9.574, 20.114], [2.363, 8.819, 15.306], [7.375, 2.574, 17.349], [9.93, 7.737, 18.15], [2.053, 0.404, 17.946], [7.254, 5.015, 14.054], [7.087, 8.728, 16.86], [5.222, 5.333, 14.813], [2.925, 10.5, 15.503], [3.611, 6.456, 13.033], [9.093, 4.696, 13.947], [2.035, 8.511, 13.548], [5.92, 5.165, 19.007], [5.632, 5.636, 17.26], [4.544, 0.456, 17.747], [9.365, 4.322, 15.812], [2.27, 6.03, 19.714], [0.783, 4.218, 18.728]]}, "structure_after_r2SCAN": {"cell_angstrom": [10.5, 10.5, 29.0], "elements": "O Si O O O O Si O O O Si O O O Si O O Si O Si O Si O O O Si O Si Si O Si Si O O O O Si O O O O O Si O O O O O Si Si Si Si O O O O O O O O Si O O Si Si Si O O Si O Si O Hf O O O Hf Hf Hf O O O Hf Hf O O O Hf Hf O O Hf O O O O Hf O O Hf Hf Hf O O O O O O Hf O Hf O O O O O Hf O Hf Hf O Hf O Hf O O O O O O Hf O Hf O O O O O Hf Hf O O O O Ti Ho Ho O O O Ti Ti O O Ti O O O O O O Ti O O Ti O O", "tags": "10101111011001011011101010001011110111000010000100101010010000010110110022222221112212211212111112211222112221112121212121212121221122121211121111111111111111111111111", "positions_angstrom": [[7.591, 3.232, 13.926], [9.276, 6.598, 8.875], [1.758, 9.773, 10.812], [2.996, 5.014, 5.158], [7.93, 0.72, 11.184], [10.223, 10.458, 12.266], [4.726, 0.998, 16.451], [8.04, 0.079, 13.688], [1.563, 6.036, 6.889], [8.75, 6.4, 10.383], [3.07, 1.862, 10.435], [9.256, 2.443, 7.442], [2.486, 1.594, 8.882], [8.248, 8.64, 11.871], [8.118, 1.306, 7.331], [8.755, 3.117, 10.129], [3.75, 3.309, 10.569], [5.619, 5.34, 8.429], [4.013, 8.461, 11.344], [3.384, 9.72, 10.573], [6.278, 2.687, 10.67], [3.418, 9.474, 7.412], [4.051, 0.661, 10.956], [8.483, 7.932, 8.356], [4.858, 7.984, 15.644], [4.455, 5.193, 5.861], [5.246, 6.572, 5.498], [1.819, 4.564, 6.225], [8.602, 10.196, 12.227], [4.248, 5.209, 7.519], [3.367, 7.482, 12.475], [10.392, 3.027, 10.124], [1.562, 3.446, 15.796], [0.405, 3.976, 11.33], [0.328, 7.123, 8.821], [5.337, 4.228, 12.476], [0.818, 0.529, 11.225], [2.34, 6.441, 11.815], [0.644, 3.569, 8.73], [4.739, 2.2, 7.575], [10.146, 8.079, 6.447], [4.772, 8.794, 6.836], [2.55, 4.676, 15.378], [6.522, 4.073, 7.91], [7.016, 1.912, 6.297], [3.622, 9.763, 9.015], [6.17, 6.789, 7.957], [10.505, 1.376, 10.102], [5.922, 2.996, 6.819], [5.887, 7.631, 6.583], [7.616, 1.95, 10.19], [8.675, 8.676, 6.931], [6.624, 2.931, 16.957], [8.685, 10.321, 6.98], [1.892, 1.721, 11.586], [0.257, 4.085, 6.122], [2.465, 3.141, 6.746], [5.906, 1.11, 15.319], [2.119, 8.528, 7.265], [7.323, 1.287, 8.746], [10.026, 3.853, 7.576], [3.101, 0.407, 6.679], [5.366, 3.873, 5.559], [5.233, 3.857, 10.918], [0.922, 7.451, 7.328], [8.684, 7.067, 11.873], [7.782, 6.03, 12.755], [9.201, 5.213, 7.976], [4.988, 5.172, 13.696], [5.447, 5.196, 10.018], [3.167, 1.871, 7.427], [7.318, 8.254, 6.093], [11.21, 2.455, 22.425], [9.855, 9.459, 23.885], [4.604, 5.955, 23.895], [9.855, 5.954, 23.887], [11.223, 5.954, 22.418], [8.553, 4.202, 23.524], [11.223, 9.456, 22.416], [10.99, 5.991, 20.223], [8.537, 4.314, 16.185], [3.142, 7.786, 18.16], [3.308, 7.704, 23.525], [8.56, 7.705, 23.516], [2.908, 2.183, 19.839], [9.796, 0.719, 21.935], [7.405, 2.457, 23.953], [6.64, 7.409, 16.313], [9.687, 7.677, 19.894], [4.547, 4.197, 21.944], [8.202, 1.068, 18.632], [3.3, 0.707, 23.532], [10.893, 5.872, 16.798], [5.051, 4.338, 18.602], [8.544, 9.326, 19.816], [1.61, 8.806, 16.281], [5.183, 4.208, 16.623], [2.152, 2.455, 23.954], [7.076, 4.203, 22.14], [0.817, 5.454, 12.591], [3.798, 3.95, 20.049], [5.97, 5.955, 22.422], [1.827, 4.202, 22.142], [7.415, 5.96, 23.945], [8.339, 6.809, 15.303], [8.108, 3.743, 19.218], [4.559, 7.707, 21.941], [7.074, 0.709, 22.14], [5.958, 2.456, 22.432], [5.959, 6.107, 20.322], [4.349, 0.74, 19.76], [4.025, 2.462, 16.752], [7.416, 9.454, 23.946], [3.279, 9.413, 20.072], [7.085, 7.707, 22.128], [10.648, 2.402, 20.281], [8.553, 0.708, 23.524], [8.516, 6.226, 19.255], [5.97, 9.457, 22.424], [1.885, 9.435, 18.52], [4.596, 2.458, 23.913], [4.505, 7.765, 19.728], [9.797, 4.196, 21.936], [10.082, 4.185, 19.634], [2.163, 5.959, 23.949], [11.062, 9.438, 20.297], [4.604, 9.458, 23.896], [5.416, 2.426, 20.353], [1.826, 0.709, 22.141], [4.545, 0.719, 21.946], [7.038, 9.747, 18.524], [3.965, 4.232, 14.644], [3.302, 4.202, 23.531], [9.847, 2.457, 23.904], [3.176, 5.316, 16.757], [1.837, 7.706, 22.132], [5.919, 8.045, 18.227], [9.81, 7.707, 21.931], [9.797, 0.564, 19.782], [1.944, 6.163, 18.345], [10.183, 3.262, 17.73], [2.162, 9.452, 23.948], [10.169, 7.006, 12.511], [10.978, 0.465, 18.202], [7.523, 1.561, 14.647], [1.832, 2.236, 17.798], [10.033, 7.898, 16.233], [1.845, 5.654, 14.354], [8.77, 1.584, 15.967], [5.826, 9.609, 20.243], [3.245, 8.832, 15.366], [8.293, 2.588, 17.427], [10.907, 7.816, 18.315], [3.079, 0.432, 18.054], [8.092, 5.017, 14.287], [8.062, 8.794, 16.998], [6.095, 5.345, 14.899], [3.695, 10.549, 15.613], [4.548, 6.603, 13.177], [9.953, 4.701, 14.146], [2.778, 8.45, 13.648], [6.933, 5.201, 19.07], [6.565, 5.696, 17.328], [5.511, 0.472, 17.845], [10.302, 4.355, 16.01], [3.313, 6.023, 19.916], [1.778, 4.207, 18.898]]}, "notes_on_the_results": {"known_limit": "Where our DFT code holds a lanthanide's 4f shell in the core, it uses pslibrary's PAW files with an added f projector. That projector was set by agreement with VASP, so a repeat in VASP isn't wholly independent. "}, "run_times": ["melt and quench of 2 cells with the learned potential PET-MAD, 64 runs (167 atoms): 1,998 to 6,622 s each on 4 vCPUs (AMD EPYC, Intel Xeon).", "r²SCAN relaxation in our DFT code, 128 runs (167 atoms): 124 to 1,223 s each on 16 vCPUs (AMD EPYC, Intel Xeon).", "HSE06 single point in our DFT code, 4 runs (167 atoms): 518 to 1,206 s each on 16 vCPUs (AMD EPYC, Intel Xeon)."]}